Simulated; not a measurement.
{"material": "amorphous SiO₂/largely crystalline HfO₂ with an oxide layer of 50% Na and 50% Ti", "family": "dipole layers between amorphous silica and largely crystalline hafnia", "design": {"dopant": "Ti", "codopant": "Na", "share": 50}, "added_cations_1e14_per_cm2": {"Na": 3.63, "Ti": 3.63}, "method": "Learned potentials made this structure. NEP89 quenched the two films, and PET-MAD relaxed them, and then, with every mass set to 25 u, melted the middle of the stack at 5000 K, held it at 3200 K for 4.5 ps, cooled it to 1400 K in 9 ps and then to 100 K, and relaxed it. r²SCAN at 500 eV (PAW, Γ point, dipole correction) then relaxed it for up to 12 steps, towards 0.12 eV/Å. Atoms tagged 0 stayed where the potentials put them, and those tagged 2 moved as one body. The undoped stacks' and crystalline oxides' values were calculated beforehand in the DFT code, with the same PAW files. A threshold shift is the vacuum step of a blank, which is the same stack with a layer of HfO₂, less this stack's.", "check_against_measurements": "This method missed its check: for six elements, differences between mean shifts were 0.32 V off, where 0.25 was allowed and predicting no change gives 0.44. That supports a large change's direction, and not its size. The other quantities are unchecked. No measured shift was compared for Na. Measured with Ti alone, in other stacks: about +0.25 V for 1 nm of its oxide (Maeng et al., Applied Physics Letters 96, 082905, 2010).", "limits": "There is no silicon channel, gate metal or fixed charge, and the layer was put at the interface by hand. The potentials have no explicit long-range electrostatics. PET-MAD's energies favour large dipoles more than r²SCAN's do, so it probably exaggerates differences between layers. The slab's free faces can set its gap. The melt's height is fixed by an assumed volume for each oxide, which the added thickness mostly repeats.", "note": "This is one small glass. Its step scatters from glass to glass by 0.6 to 1.2 V, depending on the layer, so only the mean of many is a prediction. A state's shares are as the DFT code divides it among the atoms, and another division would give other shares.", "zero_of_the_shifts": "The blank only adds HfO₂ to HfO₂, which should shift nothing, yet its vacuum step lies 0.26 ± 0.05 V from that of the stack with no layer, for an unknown cause. So the zero of these shifts is unsure by about that much, and those from the blank were mostly more negative than the measured ones.", "threshold_shift_of_all_cells_V": {"mean": -0.97, "standard_error": 0.075, "cells": 127, "mean_from_the_stack_with_no_layer": -0.704}, "r2SCAN": {"vacuum_step_hafnia_less_silica_eV": -1.123, "slab_gap_eV": 3.408, "highest_filled_state_shares": {"O": 0.94, "Si": 0.05, "Hf": 0.0, "Ti": 0.0, "Na": 0.01}, "lowest_empty_state_shares": {"O": 0.2, "Si": 0.01, "Hf": 0.02, "Ti": 0.76, "Na": 0.0}, "threshold_shift_V": -0.702, "largest_force_left_eV_per_angstrom": 0.103, "dopants": {"Na": {"effective_coordination_number": 3.41, "oxygen_bond_angstrom": 2.361, "share_of_its_oxygens_on_Si": 0.8, "share_of_its_oxygens_on_Hf": 0.27}, "Ti": {"effective_coordination_number": 4.01, "oxygen_bond_angstrom": 1.822, "share_of_its_oxygens_on_Si": 0.4, "share_of_its_oxygens_on_Hf": 0.53}}, "Si_O_Si_bridges": 43, "oxygens_on_one_Si": 10, "O_O_bonds": 0}, "structure_from_the_learned_potentials": {"cell_angstrom": [10.5, 10.5, 28.0], "elements": "O Si O O O O O O Si Si O O O Si O O O Si O O Si O O O Si Si O Si Si Si Si O O O O O O Si Si O Si O Si O O O O O Si Si O O O Si O O O Si O O Si O Si O O Si Si O O O O O Hf O O O Hf O O O O O O O O O Hf O Hf O O O O O O O Hf O O O O O Hf O Hf O O O Hf O Hf Hf Hf O O O Hf O Hf Hf O O O Hf Hf O Hf O Hf O O Hf O O O Hf O Hf Hf Hf O Hf O O Ti O Na Ti Ti O O O Na O Ti O O O Na Na O O", "tags": "110000110001111101010001101100011000100010010101110001001001010101101000212111222211222212122122111221111212222212121111211221222122111112122111111111111111111111", "positions_angstrom": [[7.927, 9.78, 15.175], [0.846, 1.125, 9.358], [7.84, 9.416, 5.673], [8.157, 5.403, 7.463], [1.144, 0.239, 5.92], [3.814, 4.537, 5.66], [6.926, 8.86, 10.282], [6.843, 0.868, 9.689], [5.002, 1.686, 6.196], [2.759, 5.348, 6.623], [5.724, 2.92, 5.45], [3.717, 3.975, 11.678], [4.532, 10.038, 10.078], [3.244, 10.468, 11.016], [5.377, 5.632, 12.769], [2.824, 3.042, 15.252], [7.448, 3.324, 8.971], [9.612, 6.666, 10.553], [1.737, 1.59, 8.042], [4.176, 7.818, 14.225], [8.158, 5.497, 5.835], [0.932, 2.723, 5.722], [3.029, 6.828, 6.042], [9.281, 5.294, 9.692], [1.702, 6.325, 12.402], [9.995, 9.21, 8.726], [9.904, 8.187, 9.985], [8.974, 9.677, 13.942], [6.322, 9.556, 6.239], [4.019, 7.942, 6.657], [8.679, 4.283, 8.513], [5.129, 5.672, 10.076], [0.47, 6.278, 11.345], [1.177, 5.092, 6.522], [6.14, 9.698, 7.857], [0.122, 8.522, 5.677], [9.852, 0.562, 13.917], [4.744, 5.787, 8.519], [5.435, 4.437, 5.904], [9.903, 0.354, 8.775], [4.373, 5.445, 11.52], [5.652, 0.36, 5.579], [0.051, 3.935, 6.3], [5.769, 2.448, 12.693], [9.838, 3.474, 7.695], [5.123, 2.769, 10.084], [8.956, 8.503, 7.713], [1.865, 0.045, 10.156], [2.911, 8.702, 13.76], [6.232, 2.259, 9.079], [4.578, 7.365, 8.094], [5.369, 8.294, 5.825], [9.338, 4.465, 5.346], [7.565, 8.41, 11.705], [8.583, 6.984, 5.435], [2.973, 9.179, 6.567], [0.298, 2.194, 10.365], [1.333, 9.26, 6.524], [5.412, 1.902, 7.741], [3.109, 9.518, 12.347], [9.041, 8.372, 6.091], [8.443, 9.628, 12.358], [1.845, 1.586, 6.422], [6.442, 8.188, 12.814], [5.596, 4.886, 7.466], [4.647, 2.6, 11.64], [6.05, 9.942, 9.461], [3.397, 1.702, 6.013], [1.676, 7.624, 13.392], [3.217, 5.222, 8.206], [0.969, 8.95, 8.08], [6.674, 5.241, 5.206], [6.29, 7.869, 22.368], [0.847, 8.178, 16.814], [10.246, 6.131, 22.742], [9.142, 6.107, 19.096], [7.915, 9.822, 17.201], [0.189, 3.09, 14.728], [2.188, 9.627, 22.789], [4.993, 9.618, 22.738], [2.506, 4.372, 20.965], [10.287, 4.383, 20.778], [1.165, 9.623, 18.772], [3.883, 2.556, 19.07], [2.188, 6.121, 22.783], [7.762, 0.873, 20.977], [6.288, 0.87, 22.365], [7.434, 9.623, 22.795], [10.493, 4.386, 18.668], [10.293, 0.874, 20.781], [1.575, 4.948, 13.21], [10.238, 2.634, 22.732], [2.512, 0.872, 20.974], [1.338, 4.251, 17.018], [5.043, 7.864, 20.78], [7.765, 7.877, 20.984], [2.501, 9.708, 17.193], [3.86, 4.425, 17.266], [6.319, 9.365, 18.37], [5.036, 4.369, 20.772], [2.182, 2.626, 22.784], [3.855, 0.828, 17.121], [5.212, 0.858, 18.63], [9.115, 9.737, 19.039], [2.654, 2.588, 17.39], [10.295, 7.888, 20.789], [1.193, 2.634, 18.901], [7.759, 4.378, 20.972], [3.626, 6.121, 21.255], [7.429, 2.623, 22.783], [8.877, 6.127, 21.268], [1.038, 4.375, 22.361], [2.618, 6.044, 17.414], [5.042, 0.865, 20.777], [6.659, 0.969, 17.187], [4.991, 6.114, 22.734], [5.04, 7.87, 18.702], [9.144, 2.566, 19.147], [10.257, 7.899, 18.622], [7.945, 5.956, 16.931], [4.987, 2.622, 22.731], [3.62, 7.867, 17.221], [1.113, 6.216, 18.705], [1.044, 7.877, 22.372], [1.039, 0.876, 22.366], [3.9, 6.105, 19.17], [3.628, 9.622, 21.26], [7.434, 6.12, 22.793], [8.872, 2.627, 21.258], [6.608, 4.238, 16.991], [10.244, 9.635, 22.752], [3.623, 2.623, 21.254], [9.276, 0.985, 17.061], [9.713, 6.134, 15.667], [3.868, 9.667, 19.108], [7.778, 2.658, 17.535], [8.628, 7.905, 17.306], [6.284, 4.371, 22.36], [0.107, 0.898, 18.679], [8.881, 9.627, 21.272], [2.513, 7.874, 20.977], [5.332, 4.451, 18.62], [6.361, 2.678, 18.997], [6.347, 6.335, 18.34], [0.406, 7.3, 15.243], [3.086, 6.444, 11.552], [1.449, 3.839, 11.043], [9.605, 1.78, 15.273], [5.754, 6.992, 13.948], [2.455, 9.606, 15.007], [1.991, 6.132, 15.484], [1.348, 0.976, 16.944], [6.066, 3.392, 14.62], [9.106, 4.256, 17.258], [1.56, 4.256, 15.006], [8.345, 6.99, 11.512], [9.893, 8.4, 14.17], [6.766, 6.479, 15.333], [2.241, 1.202, 13.987], [8.816, 1.288, 11.242], [8.047, 2.508, 15.357], [3.465, 1.442, 11.674]]}, "structure_after_r2SCAN": {"cell_angstrom": [10.5, 10.5, 28.0], "elements": "O Si O O O O O O Si Si O O O Si O O O Si O O Si O O O Si Si O Si Si Si Si O O O O O O Si Si O Si O Si O O O O O Si Si O O O Si O O O Si O O Si O Si O O Si Si O O O O O Hf O O O Hf O O O O O O O O O Hf O Hf O O O O O O O Hf O O O O O Hf O Hf O O O Hf O Hf Hf Hf O O O Hf O Hf Hf O O O Hf Hf O Hf O Hf O O Hf O O O Hf O Hf Hf Hf O Hf O O Ti O Na Ti Ti O O O Na O Ti O O O Na Na O O", "tags": "110000110001111101010001101100011000100010010101110001001001010101101000212111222211222212122122111221111212222212121111211221222122111112122111111111111111111111", "positions_angstrom": [[7.778, 10.182, 14.944], [0.806, 1.158, 9.337], [7.84, 9.416, 5.673], [8.157, 5.403, 7.463], [1.144, 0.239, 5.92], [3.814, 4.537, 5.66], [6.84, 8.81, 10.181], [6.797, 0.881, 9.708], [5.002, 1.686, 6.196], [2.759, 5.348, 6.623], [5.724, 2.92, 5.45], [3.649, 4.065, 11.606], [4.47, 10.101, 10.001], [3.185, 10.551, 10.926], [5.268, 5.7, 12.796], [2.558, 3.27, 15.097], [7.448, 3.324, 8.971], [9.539, 6.7, 10.531], [1.737, 1.59, 8.042], [3.977, 7.963, 14.161], [8.158, 5.497, 5.835], [0.932, 2.723, 5.722], [3.029, 6.828, 6.042], [9.219, 5.311, 9.698], [1.661, 6.473, 12.278], [9.995, 9.21, 8.726], [9.833, 8.226, 9.991], [8.828, 10.033, 13.72], [6.322, 9.556, 6.239], [4.019, 7.942, 6.657], [8.679, 4.283, 8.513], [5.137, 5.715, 10.077], [0.451, 6.335, 11.217], [1.177, 5.092, 6.522], [6.14, 9.698, 7.857], [0.122, 8.522, 5.677], [9.501, 1.014, 13.495], [4.744, 5.787, 8.519], [5.435, 4.437, 5.904], [9.903, 0.354, 8.775], [4.327, 5.526, 11.494], [5.652, 0.36, 5.579], [0.051, 3.935, 6.3], [5.617, 2.46, 12.675], [9.838, 3.474, 7.695], [5.117, 2.86, 10.048], [8.956, 8.503, 7.713], [1.779, 0.052, 10.124], [2.756, 8.877, 13.658], [6.218, 2.276, 9.08], [4.578, 7.365, 8.094], [5.369, 8.294, 5.825], [9.338, 4.465, 5.346], [7.467, 8.44, 11.622], [8.583, 6.984, 5.435], [2.973, 9.179, 6.567], [0.257, 2.265, 10.301], [1.333, 9.26, 6.524], [5.412, 1.902, 7.741], [3.09, 9.647, 12.27], [9.041, 8.372, 6.091], [8.313, 9.708, 12.184], [1.845, 1.586, 6.422], [6.284, 8.3, 12.679], [5.596, 4.886, 7.466], [4.557, 2.675, 11.572], [6.0, 9.965, 9.439], [3.397, 1.702, 6.013], [1.531, 7.817, 13.195], [3.217, 5.222, 8.206], [0.969, 8.95, 8.08], [6.674, 5.241, 5.206], [6.015, 8.214, 22.149], [0.737, 8.382, 16.696], [9.971, 6.475, 22.522], [8.864, 6.44, 18.857], [7.694, 10.173, 16.982], [-0.113, 3.394, 14.609], [1.913, 9.972, 22.57], [4.718, 9.963, 22.519], [2.232, 4.716, 20.746], [10.012, 4.727, 20.559], [0.898, 9.933, 18.598], [3.636, 2.9, 18.861], [1.914, 6.466, 22.564], [7.487, 1.217, 20.758], [6.013, 1.214, 22.146], [7.159, 9.968, 22.575], [10.257, 4.696, 18.47], [10.018, 1.218, 20.562], [1.532, 5.094, 13.079], [9.963, 2.979, 22.513], [2.237, 1.216, 20.754], [1.108, 4.568, 16.853], [4.768, 8.208, 20.561], [7.49, 8.221, 20.765], [2.298, 10.006, 17.059], [3.62, 4.773, 17.036], [6.07, 9.698, 18.114], [4.761, 4.713, 20.553], [1.907, 2.97, 22.564], [3.651, 1.154, 16.911], [4.986, 1.193, 18.411], [8.851, 10.122, 18.802], [2.411, 2.89, 17.21], [10.02, 8.232, 20.57], [0.938, 2.95, 18.715], [7.484, 4.722, 20.752], [3.352, 6.465, 21.036], [7.154, 2.968, 22.564], [8.602, 6.471, 21.049], [0.764, 4.72, 22.142], [2.356, 6.392, 17.231], [4.767, 1.21, 20.558], [6.447, 1.314, 16.992], [4.716, 6.459, 22.514], [4.818, 8.196, 18.494], [8.884, 2.898, 18.926], [10.045, 8.236, 18.426], [7.76, 6.301, 16.841], [4.712, 2.966, 22.511], [3.421, 8.174, 17.02], [0.853, 6.519, 18.551], [0.77, 8.221, 22.152], [0.764, 1.22, 22.147], [3.637, 6.441, 18.956], [3.353, 9.967, 21.041], [7.159, 6.464, 22.573], [8.597, 2.972, 21.039], [6.381, 4.624, 16.825], [9.969, 9.979, 22.533], [3.348, 2.967, 21.035], [9.053, 1.368, 16.787], [9.474, 6.513, 15.431], [3.609, 10.0, 18.886], [7.522, 3.022, 17.325], [8.45, 8.278, 17.098], [6.01, 4.715, 22.141], [-0.154, 1.229, 18.457], [8.606, 9.971, 21.053], [2.238, 8.219, 20.757], [5.065, 4.794, 18.411], [6.102, 3.019, 18.782], [6.118, 6.674, 18.208], [0.24, 7.614, 15.069], [3.07, 6.567, 11.472], [1.411, 3.92, 10.967], [9.195, 2.117, 14.977], [5.567, 7.182, 13.869], [2.263, 9.816, 14.859], [1.761, 6.393, 15.286], [1.153, 1.247, 16.8], [5.675, 3.691, 14.46], [8.896, 4.589, 17.034], [1.313, 4.503, 14.866], [8.29, 7.028, 11.522], [9.921, 8.943, 14.098], [6.565, 6.892, 15.287], [1.958, 1.405, 13.895], [8.783, 1.403, 11.171], [7.69, 2.917, 15.136], [3.349, 1.56, 11.498]]}, "run_times": ["melt and quench of 2 cells with the learned potential PET-MAD, 64 runs (162 atoms): 1,758 to 5,861 s each on 4 vCPUs (AMD EPYC, Intel Xeon).", "r²SCAN relaxation, 127 runs (162 atoms): 90 to 885 s each on 16 vCPUs (AMD EPYC, Intel Xeon).", "HSE06 single point, 4 runs (162 atoms): 445 to 780 s each on 16 vCPUs (AMD EPYC, Intel Xeon)."]}